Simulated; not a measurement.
{"formula": "CeAl2", "space_group": "Fd-3m", "property": "relaxed structure and ground state", "method": {"name": "optB86b-vdW", "program": "VASP 6.6.1", "in_general": "The crystal is relaxed with density functional theory in VASP, a plane-wave PAW code, using optB86b-vdW, a nonlocal van der Waals functional, with spin. DFT starts from a learned potential's guess (PET-MAD or PET-OMat) where that lies near the starting structure, and from the starting structure too where the guess goes far. A few collinear magnetic orders are tried wherever a moment survives, and the relaxation keeps the starting symmetry unless such an order lowers it. All this is at 0 K, for perfectly ordered crystals, without zero-point energy, spin–orbit coupling or a Hubbard U. VASP gives the energies, forces and stresses, and our own optimiser moves the atoms and the cell, with the stress corrected for the finite cutoff.", "caveats": ["A partly filled f shell can have several states, which VASP didn't search, so this one may not be the lowest. We haven't tested this functional against measurements on such crystals."]}, "notes": ["Ce's 4f electrons are in the valence. Functionals often place such levels poorly, and we haven't tested optB86b-vdW on them.", "A partly filled f shell can have several states, which VASP didn't search, so this one may not be the lowest. We haven't tested this functional against measurements on such crystals."], "values": {"volume_Å3_per_atom": 20.74, "density_g_per_cm3": 5.18, "formation_energy_eV_per_atom": -0.451, "band_gap_eV": 0.0, "magnetic_order": "ferromagnetic", "net_spin_moment_μB_per_formula_unit": 0.92, "largest_atomic_spin_moment_μB": 0.76}, "structure": {"origin_choice": 2, "cell": {"a": 7.925}, "sites": [["Ce", "8a", 0.125, 0.125, 0.125], ["Al", "16d", 0.5, 0.5, 0.5]], "relaxed_in": "optB86b-vdW", "starting_structure": "a measured one from the Crystallography Open Database", "before_relaxation": {"space_group": "Fd-3m", "origin_choice": 2, "cell": {"a": 8.05}, "sites": [["Ce", "8a", 0.125, 0.125, 0.125], ["Al", "16d", 0.5, 0.5, 0.5]]}}, "measured": ["Measured at an unlisted temperature: a = 8.050 Å (Lees and Coles, Journal of Magnetism and Magnetic Materials 116, 386, 1992; COD 1540243). The relaxed volume is 4.6% smaller."], "notes_on_the_results": {"notes": ["Relaxed CeAl₂: space group Fd-3m, 6 atoms in the primitive cell, 20.74 Å³ per atom, 5.18 g/cm³", "Neighbours: Ce has 12 Al at 3.29 Å and 4 Ce at 3.43 Å. Al has 6 Al at 2.80 Å and 6 Ce at 3.29 Å [icosahedron].", "Formation energy: −0.451 eV per atom, from fcc Ce (space group Fm-3m) and fcc Al (space group Fm-3m).", "Magnetism: ferromagnetic, with a net moment of 0.92 μB per formula unit (μ₀M = 0.171 T). The moments within atomic spheres, whose radii are about 0.4 of each atom's shortest bond and so grow with it, are Ce 0.76 μB.", "This is the lowest state found from seven collinear starts. On the structure relaxed from parallel spins, rougher runs with fewer k-points give the states these energies in meV per Ce, by the share of Ce–Ce pairs that are opposed: parallel, 0; 1/4 at 3.43 Å and 7/12 at 6.57 Å, +12.3; 1/4 at 3.43 Å and 3/4 at 6.57 Å, +16.2; half at 3.43 Å and half at 6.57 Å (0.6 μB on Ce), +17.0. With the full k-points, and relaxed only where that promised a gain, the best other state of short period lies 16.5 meV per Ce higher. An order that turns over less often, as with two layers up and two down, or unevenly, as with one spin in four, lies closer to parallel spins, at +15.0 meV per Ce with the full k-points, but isn't counted as the best other state. The list leaves out further states, from +23 up.", "Band gap (optB86b-vdW): none, so it is a metal. The density of states at the Fermi level, averaged over about 0.1 eV, is 2.04 per eV per atom. Its spin polarisation is 63%, in favour of the majority spin."]}, "run_times": {"this_calculation": ["VASP, optB86b-vdW single point, 11 runs: from 23 s (6 atoms, 6×6×6 k-mesh, light settings) to 6.5 min (12 atoms, 256 k-points, spin-polarised) on 16 vCPUs, summing to 18 min.", "VASP, optB86b-vdW single point, 2 runs (24 atoms, spin-polarised): 7.1 min (64 k-points, light settings) and 11 min (128 k-points) on 32 vCPUs (AMD EPYC).", "The learned potential PET-OMat, finite-difference Hessian to precondition DFT's relaxation (6 atoms): 12 s on 4 vCPUs (AMD EPYC).", "VASP, optB86b-vdW relaxation (6 atoms, 6×6×6 k-mesh, spin-polarised, 3 steps): 90 s on 16 vCPUs (AMD EPYC).", "VASP, optB86b-vdW single point with band energies (6 atoms, 8×8×8 k-mesh, bands at 45 k-points, spin-polarised): 1.9 min on 16 vCPUs (AMD EPYC).", "Together these used 16 vCPU-hours."]}}